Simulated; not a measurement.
{"formula": "ZnFeO(AsO4)", "space_group": "P2_12_12_1", "property": "refractive index and optical absorption", "method": {"name": "r²SCAN+U by independent particles, moved to HSE06's gap, without excitons, local fields, phonons or spin–orbit coupling", "program": "dft", "known_error": "We have no test on magnets, and in our tests on 54 other crystals with direct gaps over 1.2 eV, it missed the refractive index measured below the gap by 3% on average."}, "notes": ["In a magnet one shift for all transitions is crude, and those within an ion's own shell, which colour many such crystals, are missing.", "The onsets share the error of HSE06's gap. In our tests on 44 magnetic insulators of 3d metals, HSE06 missed the measured gap, mostly an edge of absorption, by 0.7 eV on average, and was usually too wide.", "Coordinates of k are in the reciprocal axes of the conventional cell.", "The remaining notes are on the crystal's structure and ground state.", "In our tests on oxides, the gap in r²SCAN with a U missed measured ones by 0.5 eV on average, and was about as often too wide as too narrow.", "r²SCAN+U can choose the wrong magnetic order, or give one to a crystal that really has none."], "caution": "The crystal's structure or ground state is in some doubt; see the notes after the results.", "structure": {"cell": {"a": 6.099, "b": 8.106, "c": 8.248}, "sites": [["Zn", "4a", 0.1005, 0.155, 0.182], ["Fe", "4a", 0.2396, 0.7512, 0.0074], ["As", "4a", 0.0116, 0.0845, 0.8176], ["O", "4a", 0.0055, 0.1481, 0.3992], ["O", "4a", 0.0151, 0.3942, 0.597], ["O", "4a", 0.0617, 0.2209, 0.9653], ["O", "4a", 0.222, 0.6367, 0.7793], ["O", "4a", 0.2265, 0.0694, 0.6863]], "relaxed_in": "r²SCAN+U (U = 2.5 eV on Fe)", "starting_structure": "a calculated one from the Materials Project"}, "values": {"refractive_index_at_long_wavelengths": 1.9, "electronic_permittivity": 3.6, "refractive_index_at_589_nm": 1.96, "refractive_index_at_589_nm_by_polarisation": {"along a": 2.02, "along b": 1.9, "along c": 1.95}, "birefringence_at_long_wavelengths": 0.096, "birefringence_at_589_nm": 0.12, "abbe_number": 19, "onset_of_direct_absorption_at_1_per_μm_eV": 3.6, "onset_above_band_gap_eV": 0.02, "onset_of_direct_absorption_at_10_per_μm_eV": 3.78, "direct_absorption_at_589_nm_per_μm": 0, "efficiency_of_an_ideal_solar_cell_0.5_μm_thick_by_direct_absorption_percent": 0.8}, "ground_state": {"method": "r²SCAN+U", "program": "dft", "energy_above_hull_meV_per_atom": 55, "magnetic_order": "antiferromagnetic"}, "notes_on_the_results": {"notes": ["Every transition is moved up by 1.07 eV, which makes the least direct gap 3.59 eV, as in HSE06. That is also its band gap, to within 0.02 eV.", "The transition across r²SCAN+U's least direct gap, at the zone-boundary point k = (0.5, 0.5, 0.5), is weak: its Kane energy 2|p|²/m is 0.01 eV, as a mean over polarisations (0.01 along a, 0.01 along b and 0.03 along c). Several states lie at each end, and the Kane energy is summed over those at one end. The first transition at that point whose mean Kane energy is 1 eV or more lies 2.28 eV higher.", "The polarisations' onsets lie close together: their spread, from where one reaches 1 per μm to where all do, is 0.01 eV.", "Up to 11 eV, the mean ε₂, smoothed by 0.1 eV, has peaks of 1.8 at 3.9 eV, 2.1 at 4.4 eV, 2.8 at 5.9 eV and 3.1 at 10.6 eV.", "The remaining notes are on the crystal's structure and ground state.", "The crystal's relaxation began in space group P2_1 with 32 atoms in the primitive cell, and ended within 0.03 Å of the higher symmetry of space group P2_12_12_1.", "Started from a learned potential's guess instead, DFT relaxes the crystal into another form, with space group Pmc2_1 and 12.88 Å³ per atom, which is 22 meV per atom lower, and which the energy above the hull doesn't count."]}, "run_times": {"this_property": ["HSE06 single point (32 atoms, 16 k-points, spin-polarised): 82 s on 16 vCPUs (AMD EPYC).", "r²SCAN+U single point with independent-particle optics (32 atoms, 96 k-points, 48-point k-mesh for the optics, 256 bands, k·p interpolation between the k-points, spin-polarised): 2.5 min on 16 vCPUs (AMD EPYC).", "r²SCAN+U single point with independent-particle optics (32 atoms, 96 k-points, 1 k-point for the optics, 69 empty bands, spin-polarised): 2.9 min on 16 vCPUs (AMD EPYC).", "Together these used 1.8 vCPU-hours."]}}